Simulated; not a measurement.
{"formula": "YNb2N4", "space_group": "Cmcm", "property": "band gap", "method": {"name": "HSE06, without phonons or spin–orbit coupling", "program": "dft", "known_error": "In our tests HSE06 closed several narrow gaps, of up to 0.3 eV, and an optical one of 0.75 eV. A zero can also be false where the real crystal has a lower symmetry."}, "notes": ["The calculation keeps the crystal's symmetry, so it could miss a gap that needs orbitals or charges to order, or atoms to pair."], "structure": {"cell": {"a": 3.122, "b": 10.196, "c": 10.31}, "sites": [["Y", "4c", 0, 0.1154, 0.25], ["Nb", "8f", 0, 0.3707, 0.0678], ["N", "4a", 0, 0, 0], ["N", "4c", 0, 0.4436, 0.25], ["N", "8f", 0, 0.2686, 0.6129]], "relaxed_in": "r²SCAN", "starting_structure": "a calculated one from the Open Quantum Materials Database"}, "values": {"band_gap_eV": 0.0}, "ground_state": {"method": "r²SCAN", "program": "dft", "energy_above_hull_meV_per_atom": 0, "band_gap_eV": 0.0, "magnetic_order": "none"}, "run_times": {"this_property": ["HSE06 single point with band energies (14 atoms, 96 k-points, bands at 5 k-points): 94 s on 16 vCPUs (AMD EPYC).", "HSE06 single point (14 atoms, 96 k-points): 54 s on 16 vCPUs (AMD EPYC).", "Together these used 39 vCPU-minutes."]}}